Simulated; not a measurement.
{"formula": "Ba2Au3Bi", "space_group": "Fmmm", "property": "Mössbauer parameters", "of": {"nucleus": "197Au"}, "method": {"name": "r²SCAN", "program": "dft", "known_error": "Those of linear gold(I) were 11 to 38% too small, and those of square-planar gold(III) up to 1.9 mm/s off, most of all where the measured one is near zero."}, "notes": ["Spin–orbit coupling is left out, which can move the gradients at and beside Au and Bi. In our tests it moved some heavy elements' by next to nothing, and Bi's in Bi₂Se₃ by over half.", "The line was fitted to shifts from −1.47 to +2.45 mm/s, so one outside that range may be further off."], "structure": {"cell": {"a": 8.881, "b": 9.813, "c": 17.035}, "sites": [["Ba", "8f", 0.25, 0.25, 0.25], ["Ba", "8g", 0.2366, 0, 0], ["Au", "8i", 0, 0, 0.1643], ["Au", "16m", 0, 0.2445, 0.0814], ["Bi", "8i", 0, 0, 0.3355]], "relaxed_in": "r²SCAN", "starting_structure": "a calculated one from the Alexandria database"}, "values": {"sites": {"Au1": {"isomer_shift_mm_per_s": null, "quadrupole_splitting_mm_per_s": 3.57, "Vzz_1e21_V_per_m2": 33.0, "asymmetry": 0.33, "Vzz_axis": "along a"}, "Au2": {"isomer_shift_mm_per_s": null, "quadrupole_splitting_mm_per_s": 4.03, "Vzz_1e21_V_per_m2": 37.4, "asymmetry": 0.3, "Vzz_axis": "along a"}}}, "ground_state": {"method": "r²SCAN", "program": "dft", "energy_above_hull_meV_per_atom": 45, "magnetic_order": "none"}, "notes_on_the_results": {"notes": ["The parameters are for atoms at rest. Velocities are for the γ ray of 77.3 keV. The splitting has the sign of eQVzz, for the ground level's tabulated quadrupole moment Q of +547 mb (Stone, IAEA, INDC(NDS)-0833, 2021). A site's number counts its element's sites in the structure's order.", "At Au1 the isomer shift comes out as +4.52 mm/s.", "At Au2 the isomer shift comes out as +4.63 mm/s.", "By Löwdin's projections in the DFT code, Au1's d orbitals hold 9.74 electrons, and dxy + dx²−y² − (dxz + dyz)/2 − dz² is −0.03, with z along the axis of Vzz; Au2's d orbitals hold 9.74 electrons, and dxy + dx²−y² − (dxz + dyz)/2 − dz² is −0.02, with z along the axis of Vzz. These counts move charge from anions to cations, so they compare only between sites with like neighbours, and to about 0.03 electron. A positive imbalance makes Vzz more positive, but uneven p orbitals, which aren't counted, often outweigh it.", "The isomer shift is against a source in Pt, from the density at the nucleus by a straight line that is fitted to the measured shifts of 12 sites. It misses those by nearly a fifth of their range, so the shift isn't given as a value."]}, "run_times": {"this_property": ["r²SCAN single point with electric field gradients (12 atoms, 512 k-points): 2.1 min on 4 vCPUs (Intel Xeon).", "r²SCAN single point with electric field gradients on a coarser k-mesh as a check (12 atoms, 256 k-points): 43 s on 4 vCPUs (Intel Xeon).", "r²SCAN single point (12 atoms, 256 k-points): 18 s on 16 vCPUs (AMD EPYC).", "Together these used 16 vCPU-minutes."]}}